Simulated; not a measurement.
{"formula": "BaAg2PuCl8", "space_group": "P-1", "property": "effective masses", "method": {"name": "r²SCAN+rVV10 without spin–orbit coupling or phonons, as the bare bands' conductivity masses, averaged over each edge's carriers at 300 K", "program": "The DFT code and BoltzTraP2 26.3.1"}, "notes": ["A carrier's mass is the harmonic mean over directions.", "The distance to the next band is the least at one k-point, among the states within 0.1 eV of the edge.", "A density-of-states mass is that of one band with both spins which would hold as many carriers.", "The moments are held in their order, which a real crystal may have lost at 300 K. Another order, even of nearly the same energy, can halve or double a heavy mass.", "Values are capped at 50 mₑ. A heavier mass is only rough, and the interpolation's noise can make it far too light.", "In reality an actinide's 5f bands are much changed by spin–orbit coupling and by correlation, which are left out, so the figures for any edge that is made of them are only a rough guide.", "Coordinates of k are in the reciprocal axes of the conventional cell.", "The remaining notes are on the crystal's structure and ground state.", "A partly filled 5f shell has several states in r²SCAN, and a calculation can end in one that is up to 0.1 eV per atom above the lowest, with another gap and another ranking of the magnetic orders.", "r²SCAN puts the filled 5f levels of plutonium too high and the empty ones too low, so the real gap may be much wider than r²SCAN's, as it was by 1.5 to 2 eV in our tests of three dioxides.", "The ground state's two gaps alone don't show whether spin–orbit coupling has inverted the bands.", "r²SCAN+rVV10 can choose the wrong magnetic order, or give one to a crystal that really has none."], "caution": "Some of these results are doubtful; see the notes after them.", "structure": {"cell": {"a": 6.18, "b": 6.526, "c": 9.079, "alpha": 113.33, "beta": 92.02, "gamma": 98.67}, "sites": [["Ag", "2i", 0.4702, 0.2728, 0.7916], ["Ba", "1a", 0, 0, 0], ["Pu", "1b", 0, 0, 0.5], ["Cl", "2i", 0.071, 0.7111, 0.2086], ["Cl", "2i", 0.1396, 0.7795, 0.6569], ["Cl", "2i", 0.3796, 0.2394, 0.5131], ["Cl", "2i", 0.4689, 0.2705, 0.0662]], "relaxed_in": "r²SCAN+rVV10", "starting_structure": "a calculated one from the Alexandria database"}, "values": {"electron_mass_mₑ": "over 50", "electron_masses_by_direction_mₑ": {"at 17° from [110]": 50, "at 18° from the normal to the ab plane": "over 50", "at 9° from [1−10]": "over 50"}, "electron_density_of_states_mass_mₑ": 16, "effective_density_of_conduction_states_at_300_K_per_cm3": 1.5e+21, "conduction_bottom_at": "zone-boundary point k = (0, 0.5, 0)", "distance_to_the_next_conduction_band_of_its_spin_eV": 0.32, "distance_to_the_conduction_bottom_of_the_other_spin_eV": 1.19, "hole_mass_mₑ": 3.8, "hole_masses_by_direction_mₑ": {"at 19° from the normal to the ac plane": 2.1, "at 18° from c": 3.7, "at 13° from a": 18}, "hole_density_of_states_mass_mₑ": 4.4, "effective_density_of_valence_states_at_300_K_per_cm3": 2.3e+20, "valence_top_at": "zone-boundary point k = (0, 0, 0.5)", "distance_to_the_next_valence_band_of_its_spin_eV": 0.11, "distance_to_the_valence_top_of_the_other_spin_eV": 0.03}, "ground_state": {"method": "r²SCAN+rVV10", "program": "dft", "energy_above_hull_meV_per_atom": 65, "magnetic_order": "ferromagnetic", "kind_of_order_is_decided_in_this_method": false}, "notes_on_the_results": {"notes": ["The conduction band comes within 0.02 eV of its bottom at the zone-boundary point k = (0, 0, 0.5) too.", "Electrons, whose edge lies at the zone-boundary point k = (0, 0.5, 0): 49.6 mₑ at 17° from [110], 59 at 18° from the normal to the ab plane and 120 at 9° from [1−10], with a harmonic mean of 66. Their band comes within 0.02 eV of that edge at the zone-boundary point k = (0, 0, 0.5), where the gap counts as direct. Their density-of-states mass, that of one band with both spins which would hold as many carriers as all their valleys do, is 15.5 mₑ. At the edge's own wavevector, the next band of its spin lies 0.34 eV higher. Among the states within 0.1 eV of the edge, that vertical distance falls to about 0.32 eV. The other spin's edge lies about 1.19 eV higher.", "The gap of these bands, 0.31 eV, is well under HSE06's, 1.28, so their edges may be other states than the real ones, or have other shapes.", "The remaining notes are on the crystal's structure and ground state.", "The crystal's relaxation moved far from the starting structure.", "The ground state's moments on plutonium are the spins alone, without the orbital moments that spin–orbit coupling brings. The real moments on plutonium, and their order, may be quite different, or they may vanish.", "The magnetic order is undecided, since the lowest states are too close to rank with confidence."], "on_the_method": {"known_error": "We have no test on magnets or on bands as narrow as its electrons' and holes', whose masses depend strongly on the functional, and whose real carriers often hop as small polarons."}}, "run_times": {"this_property": ["r²SCAN+rVV10 single point with band energies, 6 runs (12 atoms, 140 k-points, spin-polarised): from 63 s (bands at 1 k-point) to 4.5 min (bands at 320 k-points) on 16 vCPUs, summing to 16 min.", "BoltzTraP2, band interpolation and Boltzmann transport (12 atoms, 7 bands, 505 irreducible k-points): 6 s on 4 vCPUs (AMD EPYC).", "Together these used 4.1 vCPU-hours."]}}